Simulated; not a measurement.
{"formula": "Cu3VSe4", "space_group": "P-43m", "property": "surface energy and band edges", "of": {"face": "(1 0 0)", "termination": "half a plane of Cu, with 2 Se at 1.44 Å beneath it as cut"}, "method": {"name": "r²SCAN on a slab, with HSE06 for the band edges that are marked so", "program": "dft", "known_error": "In our tests on ten faces, ionisation energies were on average 0.4 eV off in HSE06 and 0.8 in r²SCAN, and up to 1.1 and 1.7 too low (MgO), and seven faces' affinities 0.3 and 0.4 eV off on average, and up to 0.9 and 1.2; the surface energy is untested."}, "notes": ["The band edges are the crystal's own, and leave out the face's states in the gap.", "The cut leaves half of one plane on each side, and a face that ends in a whole plane can have very different values.", "The cut breaks 6.4 Cu–Se (2.39 Å) bonds per nm², besides 3.2 Cu–V (2.79 Å) contacts, for the two new faces together.", "The slab is bare and stoichiometric. A learned potential (PET-OMat) chose its cut and starting positions, from which r²SCAN relaxed it, with its middle held. A reconstruction may have been missed.", "The remaining notes are on the crystal's structure and ground state.", "r²SCAN puts Cu's and Ag's filled d levels too high, so such a compound's gap is typically 0.6 to 1.1 eV too narrow, and can close."], "caution": "Some of these results are doubtful; see the notes after them.", "structure": {"cell": {"a": 5.582}, "sites": [["Cu", "3c", 0, 0.5, 0.5], ["V", "1b", 0.5, 0.5, 0.5], ["Se", "4e", 0.2573, 0.2573, 0.2573]], "relaxed_in": "r²SCAN", "starting_structure": "a calculated one from the Materials Project", "slab": {"atoms": 64, "thickness_A": 22.3, "surface_cell": {"a": 7.89, "b": 7.89, "gamma": 90.0}}}, "values": {"surface_energy_J_per_m2": 0.49, "ionisation_energy_eV": 4.49, "electron_affinity_eV": 3.5, "ionisation_energy_hse06_eV": 4.87, "electron_affinity_hse06_eV": 3.14, "gap_at_face_eV": 0.81, "empty_surface_states_below_conduction_bottom_eV": 0.19, "tensile_surface_stress_averaged_over_directions_N_per_m": 0.1, "outer_atoms_move_out_from_slab_middle_A": {"Cu": -0.31}}, "ground_state": {"method": "r²SCAN", "program": "dft", "energy_above_hull_meV_per_atom": 0, "magnetic_order": "none"}, "notes_on_the_results": {"notes": ["Another cut of this face, which the learned potential puts about as low or lower, wasn't calculated to the end or failed a check."]}, "run_times": {"this_property": ["The learned potential PET-OMat, first guess at the structure, which DFT may not use (8 atoms): 9 s on 4 vCPUs (AMD EPYC).", "The learned potential PET-OMat, screening and relaxations of candidate slabs, 3 runs (at most 128 atoms): from 41 s (1 face) to 2.7 min (8 faces) on 16 vCPUs (AMD EPYC), summing to 4.3 min.", "r²SCAN single point, 10 runs (cell with vacuum): from 29 s (48 atoms, 16 k-points) to 63 s (48 atoms, 49 k-points) on 16 vCPUs (AMD EPYC), summing to 7.7 min.", "r²SCAN single point, 9 runs: from 17 s (8 atoms, 252 k-points) to 54 s (48 atoms, 9 k-points, cell with vacuum) on 4 vCPUs (AMD EPYC), summing to 5.5 min.", "r²SCAN relaxation in a fixed cell, 7 runs (cell with vacuum): from 27 s (24 atoms, 12 k-points, 4 steps) to 48 s (48 atoms, 25 k-points, 4 steps) on 16 vCPUs (AMD EPYC), summing to 4.3 min.", "r²SCAN single point with band energies, 3 runs (cell with vacuum): from 73 s (64 atoms, 16 k-points, bands at 10 k-points) to 1.8 min (40 atoms, 24 k-points, bands at 29 k-points) on 16 vCPUs (AMD EPYC), summing to 4.3 min.", "r²SCAN single point with band energies, 2 runs (8 atoms, bands at 1 k-point): 8 s (5×5×5 k-mesh) and 8 s (108 k-points) on 4 vCPUs (AMD EPYC).", "HSE06 single point with band energies (8 atoms, 5×5×5 k-mesh, bands at 4 k-points): 32 s on 16 vCPUs (Intel Xeon 6975P-C).", "HSE06 single point, 3 runs (9 k-points, cell with vacuum): from 85 s (24 atoms) to 3.9 min (32 atoms) on 16 vCPUs (AMD EPYC), summing to 8.2 min.", "Together these used 8.2 vCPU-hours.", "These runs were for 4 cuts of its faces together."]}}